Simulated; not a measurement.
{"formula": "Sr3CaPa2N6", "space_group": "C2/m", "property": "electric field gradients and quadrupole couplings", "method": {"name": "r²SCAN", "program": "dft", "known_error": "In our tests on 74 crystals, 83 quadrupole couplings of various elements lay typically 10% from the measured ones, and within 25% four times in five, though small ones can be far off."}, "notes": ["The gradients are for atoms at rest. Vzz is the tensor's principal value of largest size. A coupling is the size of eQVzz/h, for the isotope's tabulated quadrupole moment Q (Stone, IAEA, INDC(NDS)-0833, 2021). A site's number counts its element's sites in the structure's order. The gradients are calculated with harder PAW data than usual, which can change the gradients at elements other than Pa by about a tenth.", "Spin–orbit coupling is left out, which can move the gradients at and beside Pa. In our tests it moved some heavy elements' by next to nothing, and Bi's in Bi₂Se₃ by over half.", "The remaining notes are on the crystal's structure and ground state.", "Few compounds of Pa have been made, so a missing competing phase is likelier than usual.", "The gap in r²SCAN is typically 20 to 30% too narrow, by our tests.", "With spin–orbit coupling a gap in r²SCAN is usually too narrow, so it needn't be nearer the real one than the gap without."], "caution": "Some of these results are doubtful; see the notes after them.", "values": {"sites": {"Sr1": {"Vzz_1e21_V_per_m2": 11.4, "asymmetry": 0.56, "isotope": "87Sr", "quadrupole_coupling_size_MHz": 84.3, "highest_NQR_line_MHz": 13.7}, "Sr2": {"Vzz_1e21_V_per_m2": -6.94, "asymmetry": 0.77, "isotope": "87Sr", "quadrupole_coupling_size_MHz": 51.2, "highest_NQR_line_MHz": 8.11}, "Ca": {"Vzz_1e21_V_per_m2": 2.47, "asymmetry": 0.91, "isotope": "43Ca", "quadrupole_coupling_size_MHz": 2.43, "highest_NQR_line_MHz": 0.475}, "Pa": {"Vzz_1e21_V_per_m2": 38.1, "asymmetry": 0.16, "Vzz_axis": "at 70° to its shortest bond (to N)"}, "N1": {"Vzz_1e21_V_per_m2": -0.62, "asymmetry": 0.88, "isotope": "14N", "quadrupole_coupling_size_MHz": 0.306, "highest_NQR_line_MHz": 0.297}, "N2": {"Vzz_1e21_V_per_m2": 1.27, "asymmetry": 0.87, "isotope": "14N", "quadrupole_coupling_size_MHz": 0.627, "highest_NQR_line_MHz": 0.608}, "N3": {"Vzz_1e21_V_per_m2": -1.55, "asymmetry": 0.56, "isotope": "14N", "quadrupole_coupling_size_MHz": 0.766, "highest_NQR_line_MHz": 0.683}}}, "structure": {"cell": {"a": 15.661, "b": 3.642, "c": 7.311, "beta": 104.75}, "sites": [["Sr", "2a", 0, 0, 0], ["Sr", "4i", 0.3384, 0, 0.6659], ["Ca", "2c", 0, 0, 0.5], ["Pa", "4i", 0.3359, 0, 0.1751], ["N", "4i", 0.1675, 0, 0.6204], ["N", "4i", 0.1809, 0, 0.0547], ["N", "4i", 0.4786, 0, 0.2442]], "relaxed_in": "r²SCAN", "starting_structure": "a calculated one from the Alexandria database"}, "ground_state": {"method": "r²SCAN", "program": "dft", "energy_above_hull_meV_per_atom": 29, "magnetic_order": "none"}, "notes_on_the_results": {"notes": ["Where the asymmetry is near 1, Vzz's sign and axis say little."]}, "run_times": {"this_property": ["r²SCAN single point with electric field gradients (12 atoms, 200 k-points, 800 eV cutoff): 96 s on 4 vCPUs (Intel Xeon)."]}}